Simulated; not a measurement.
{"formula": "Nb2Si2O8(SO4)", "space_group": "Cc", "property": "spin–orbit splittings at the band edges", "method": {"name": "r²SCAN with spin–orbit coupling", "program": "dft", "known_error": "In our tests on 11 semiconductors with no atom heavier than tellurium, r²SCAN's split-off energies were typically 5% under the measured ones (in Carrier and Wei, arXiv:cond-mat/0403409), while its gaps are usually too narrow, and its spin splittings have had only one test against measurement (Sakano et al., arXiv:1205.3005)."}, "notes": ["The bands, and so the gap, were made self-consistent with spin–orbit coupling, with no atom moved.", "Coordinates of k are in the reciprocal axes of the conventional cell.", "The remaining notes are on the crystal's structure and ground state.", "In a wide-gap oxide of Ti, V, Nb, Ta, Mo or W, the gap in r²SCAN is typically 0 to 15% below the measured edge of absorption, by our tests."], "values": {"r²SCAN_gap_without_the_coupling_eV": 3.72, "r²SCAN_gap_with_the_coupling_eV": 3.69, "valence_top_at": "zone-boundary point k = (1, 0, 0)", "conduction_bottom_at": "near k = (0.33, 0, −0.25)", "valence_spin_splitting_meV": 0, "valence_spin_splitting_coefficient_α_eV_Å": "under 0.05", "conduction_spin_splitting_meV": 32}, "structure": {"cell": {"a": 15.338, "b": 8.8, "c": 9.1, "beta": 125.23}, "sites": [["Nb", "4a", 0, 0.233, 0], ["Nb", "4a", 0.2248, 0.2521, 0.6648], ["Si", "4a", 0.1117, 0.0326, 0.8315], ["Si", "4a", 0.2487, 0.3897, 0.3346], ["S", "4a", 0.4676, 0.1054, 0.8338], ["O", "4a", 0.0338, 0.1399, 0.8559], ["O", "4a", 0.031, 0.0678, 0.1514], ["O", "4a", 0.0646, 0.3324, 0.4955], ["O", "4a", 0.1374, 0.3239, 0.1627], ["O", "4a", 0.1803, 0.0788, 0.5012], ["O", "4a", 0.1839, 0.1389, 0.7979], ["O", "4a", 0.2534, 0.3614, 0.5148], ["O", "4a", 0.2533, 0.4292, 0.8053], ["O", "4a", 0.3495, 0.3054, 0.3564], ["O", "4a", 0.3775, 0.18, 0.8263], ["O", "4a", 0.4591, 0.0585, 0.3513], ["O", "4a", 0.4604, 0.1354, 0.6701]], "relaxed_in": "r²SCAN", "starting_structure": "a calculated one from the Materials Project"}, "ground_state": {"method": "r²SCAN", "program": "dft", "energy_above_hull_meV_per_atom": 0, "magnetic_order": "none"}, "notes_on_the_results": {"notes": ["Without the coupling, neither edge is a threefold level that lies clear of the other bands, so no split-off energy is given.", "Spins at the valence edge: the band's two branches lie within 1 meV of each other. Near the zone-boundary point k = (1, 0, 0) they have no splitting that is linear in k, or one with a coefficient under 0.05 eV Å. The fit gives about 0.006, which is too small to be resolved here.", "Spins at the conduction edge: the band's two branches lie 32 meV apart. The edge lies 0.178 Å⁻¹ from Γ, where time reversal makes them meet, and 34 meV lower than the band there. That is more than the splitting, so the edge has been moved by something else, and no linear coefficient describes it. Close to Γ the band's branches part by 2αk, with α of 0.18 eV Å along [1 0 −3], 0.09 along [0 1 0], and next to nothing at right angles to both, which doesn't count as the edge's."]}, "run_times": {"this_property": ["r²SCAN+SOC single point with band energies (34 atoms, 3×3×3 k-mesh, with a search for the band edges over many further k-points): 3.9 min on 16 vCPUs (AMD EPYC)."]}}